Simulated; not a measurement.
{"formula": "Na3Li3MgCl8", "space_group": "R-3m", "property": "Bader charges", "method": {"name": "r²SCAN, with Bader's analysis of the density", "program": "our DFT code", "known_error": "In our tests on over 100 crystals, our DFT code's and VASP's mean charges of an element differed by 0.01 e in the median, and by about 0.3 e at most, in perchlorates, where our DFT code's match a calculation with all the electrons."}, "notes": ["A Bader charge is not an oxidation state: in a salt it's usually smaller, and in an alloy it also counts how the atoms share the space.", "Our own script averages the atoms' charges, and gives any maximum of the density on a bond between two like atoms of a non-metal or metalloid to those atoms.", "The remaining notes are on the crystal's structure and ground state.", "The gap of a halide in r²SCAN is typically 25 to 35% too narrow, by our tests."], "structure": {"cell": {"a": 7.467, "c": 19.074}, "sites": [["Na", "9d", 0.5, 0, 0.5], ["Li", "9e", 0.5, 0, 0], ["Mg", "3a", 0, 0, 0], ["Cl", "6c", 0, 0, 0.2571], ["Cl", "18h", 0.1612, 0.8388, 0.0736]], "relaxed_in": "r²SCAN", "starting_structure": "a calculated one from the Alexandria database"}, "values": {"mean_charges_e": {"Na": 0.88, "Li": 0.92, "Mg": 1.74, "Cl": -0.89}, "mean_basin_volumes_Å3": {"Na": 8.9, "Li": 3.8, "Mg": 5.5, "Cl": 32.6}}, "ground_state": {"method": "r²SCAN", "program": "our DFT code", "energy_above_hull_meV_per_atom": 8, "magnetic_order": "none"}, "run_times": {"this_property": ["Our DFT code, r²SCAN single point with Bader charges (15 atoms, 5×5×5 k-mesh): 11 s on 4 vCPUs (Intel Xeon)."]}}